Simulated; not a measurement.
{"formula": "Tl2TeI4Cl2", "space_group": "C2/m", "property": "spin–orbit splittings at the band edges", "method": {"name": "r²SCAN with spin–orbit coupling", "program": "dft", "known_error": "In our tests on 11 semiconductors with no atom heavier than tellurium, r²SCAN's split-off energies were typically 5% under the measured ones (in Carrier and Wei, arXiv:cond-mat/0403409), while its gaps are usually too narrow, and its spin splittings have had only one test against measurement (Sakano et al., arXiv:1205.3005)."}, "notes": ["The bands, and so the gap, were made self-consistent with spin–orbit coupling, with no atom moved.", "The crystal has an inversion, which with time reversal keeps every level twofold, so no band's spins are split.", "Coordinates of k are in the reciprocal axes of the conventional cell.", "The remaining notes are on the crystal's structure and ground state.", "Without spin–orbit coupling, the gap in r²SCAN+rVV10 of a halide of Tl or Pb is typically about 10% too narrow."], "structure": {"cell": {"a": 12.821, "b": 8.086, "c": 8.124, "beta": 130.29}, "sites": [["Tl", "4i", 0.2519, 0, 0.8008], ["Te", "2a", 0, 0, 0], ["I", "8j", 0.0335, 0.2555, 0.2873], ["Cl", "4i", 0.2553, 0, 0.201]], "relaxed_in": "r²SCAN+rVV10", "starting_structure": "a calculated one from the Alexandria database"}, "values": {"r²SCAN_gap_without_the_coupling_eV": 1.72, "r²SCAN_gap_with_the_coupling_eV": 1.61, "valence_top_at": "near k = (0.62, 0.37, −0.42)", "conduction_bottom_at": "zone-boundary point k = (1, 0, −0.5)", "valence_spin_splitting_meV": 0, "valence_spin_splitting_coefficient_α_eV_Å": 0, "conduction_spin_splitting_meV": 0, "conduction_spin_splitting_coefficient_α_eV_Å": 0}, "ground_state": {"method": "r²SCAN+rVV10", "program": "dft", "energy_above_hull_meV_per_atom": 15, "magnetic_order": "none"}, "notes_on_the_results": {"notes": ["Without the coupling, neither edge is a threefold level that lies clear of the other bands, so no split-off energy is given."]}, "run_times": {"this_property": ["r²SCAN single point, 2 runs (9 atoms): 9 s (3×3×3 k-mesh) and 19 s (5×5×5 k-mesh) on 4 vCPUs (Intel Xeon).", "r²SCAN single point with band energies, 2 runs (9 atoms, 3×3×3 k-mesh): 16 s (bands at 31 k-points) and 24 s (bands at 69 k-points) on 4 vCPUs (Intel Xeon).", "r²SCAN+SOC single point with band energies (9 atoms, 3×3×3 k-mesh, with a search for the band edges over many further k-points): 14 s on 16 vCPUs (Intel Xeon).", "Together these used 8.3 vCPU-minutes."]}}